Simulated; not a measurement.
{"formula": "ZrMn11B", "space_group": "P1", "property": "relaxed structure and formation energy", "method": {"name": "r²SCAN", "program": "dft", "known_error": "On magnetic metals in our tests, it missed measured formation enthalpies by 0.08 eV per atom and volumes by 2% on average. Its competing phases and elements may have used any of our builds. Put on one zero, their energies agreed within 0.13 meV per atom in nine of ten, but about one magnetic run in fifty ended in another state."}, "notes": ["A learned potential took the relaxation's first steps, and DFT finished it. No distortion of lower symmetry was looked for, except any that an order of spins or orbitals brings, so the crystal may be unstable against one.", "The hull is built from a list of measured and predicted phases of these elements, in the same method. Most of those were relaxed by a learned potential and then loosely by DFT, which in a few left the potential's cell as it was.", "In our tests the cohesive energies of 22 transition metals missed by 0.4 eV per atom on average, and a compound carries its elements' errors in proportion.", "The states at the Fermi level are averaged over about 0.1 eV.", "A label such as Mn1 counts that element's sites, in the structure's order.", "Our list of phases has no other structure of this formula, so none was compared.", "r²SCAN can give a metal moments that are too large, or that the real one lacks, and can choose the wrong order.", "r²SCAN's large moments on Mn made several metals' volumes over 5% too large in our tests."], "caution": "Some of these results are doubtful; see the notes after them.", "structure": {"cell": {"a": 4.857, "b": 6.411, "c": 6.605, "alpha": 84.44, "beta": 68.72, "gamma": 71.42}, "sites": [["Zr", "1a", 0, 0, 0], ["Mn", "1a", 0.0211, 0.3697, 0.6631], ["Mn", "1a", 0.0213, 0.9973, 0.5163], ["Mn", "1a", 0.03, 0.4978, 0.0215], ["Mn", "1a", 0.3281, 0.2029, 0.2101], ["Mn", "1a", 0.3548, 0.6352, 0.6476], ["Mn", "1a", 0.4976, 0.0004, 0.5248], ["Mn", "1a", 0.5051, 0.7609, 0.2151], ["Mn", "1a", 0.5471, 0.2334, 0.7895], ["Mn", "1a", 0.6721, 0.3408, 0.3541], ["Mn", "1a", 0.6962, 0.7722, 0.8089], ["Mn", "1a", 0.9998, 0.6517, 0.3681], ["B", "1a", 0.5667, 0.4569, 0.0276]], "relaxed_in": "r²SCAN", "before_relaxation": {"source": "a calculated one from the Alexandria database", "space_group": "C2/m", "cell": {"a": 4.471, "b": 11.291, "c": 6.209, "beta": 110.26}, "sites": [["Zr", "2a", 0, 0, 0], ["Mn", "2c", 0, 0, 0.5], ["Mn", "4e", 0.25, 0.25, 0], ["Mn", "8j", 0.1004, 0.393, 0.2276], ["Mn", "8j", 0.1925, 0.1768, 0.3621], ["B", "2d", 0, 0.5, 0.5]]}}, "values": {"formation_energy_eV_per_atom": 0.01, "energy_above_hull_meV_per_atom": 152, "cohesive_energy_eV_per_atom": 3.64, "band_gap_eV": 0.0, "states_at_fermi_level_per_eV_per_atom": 0.42, "unenhanced_sommerfeld_coefficient_mJ_per_K2_per_mol_of_atoms": 1.0, "density_g_per_cm3": 6.46, "volume_Å3_per_atom": 13.97, "magnetic_order": "antiferromagnetic", "kind_of_order_is_decided_in_this_method": true, "net_moment_μB_per_formula_unit": 0.0, "dimensions_of_bonding": 3, "is_polar": true, "nearest_neighbours_Å": {"Mn–B": 2.27, "Mn–Mn": 2.34, "Zr–Mn": 2.94}, "neighbours": {"Zr": "18 Mn at 2.94 to 3.45 Å and 1 B at 2.99 Å", "Mn1 and Mn9": "12 Mn at 2.53 to 3.21 Å, 1 B at 2.39 to 2.57 Å and 1 Zr at 2.98 to 3.09 Å", "Mn2 and Mn6": "10 Mn at 2.34 to 2.71 Å and 2 Zr at 3.16 to 3.45 Å [icosahedron]", "Mn3": "2 B at 2.33 and 2.55 Å, 8 Mn at 2.51 to 2.66 Å and 2 Zr at 3.17 and 3.26 Å", "Mn4, Mn7, Mn8 and Mn10": "1 B at 2.27 to 2.48 Å, 9 Mn at 2.48 to 2.95 Å and 2 Zr at 2.94 to 3.27 Å", "Mn5 and Mn11": "11 Mn at 2.52 to 3.03 Å, 1 B at 2.84 to 3.04 Å and 1 Zr at 3.07 to 3.14 Å", "B": "10 Mn at 2.27 to 3.04 Å and 1 Zr at 2.99 Å"}, "lowest_mixture_of_other_formulas": [{"formula": "Mn", "share_of_atoms": 0.769}, {"formula": "ZrB2", "space_group": "P6/mmm", "share_of_atoms": 0.115, "formation_energy_eV_per_atom": -1.063, "structure_is_from": "the Materials Project"}, {"formula": "ZrMn2", "space_group": "P6_3/mmc", "share_of_atoms": 0.115, "formation_energy_eV_per_atom": -0.171, "structure_is_from": "the Materials Project"}], "energy_above_that_mixture_meV_per_atom": 152}, "notes_on_the_results": {"notes": ["The crystal's relaxation began in space group C2/m with 13 atoms in the primitive cell, and didn't keep that symmetry.", "The formation energy is relative to ω-Zr (lower in r²SCAN than its usual form), antiferromagnetic δ-Mn (lower in r²SCAN than its usual form) and α-rhombohedral B.", "A non-collinear magnetic order, of which none was calculated, is likely to be lower.", "Against the structure on which the magnetic orders were first compared, the lowest one's relaxation strains the crystal by up to 2.1% and shifts atoms by up to 0.32 Å."]}, "run_times": {"relaxation_and_ground_state": ["The learned potential PET-OMat, first guess at the structure, which DFT may not use (13 atoms): 7 s on 4 vCPUs (Intel Xeon).", "r²SCAN single point, 2 runs (13 atoms, spin-polarised): 4.6 min (80 k-points) and 11 min (375 k-points, light settings) on 16 vCPUs (Intel Xeon).", "r²SCAN relaxation, 5 runs (spin-polarised): from 53 s (13 atoms, 240 k-points, 5 steps) to 6.2 min (26 atoms, 120 k-points, 12 steps) on 16 vCPUs, summing to 14 min.", "r²SCAN single point, 93 runs (spin-polarised): from 14 s (13 atoms, 240 k-points, light settings) to 3.0 min (13 atoms, 540 k-points) on 16 vCPUs, summing to 83 min.", "r²SCAN single point with band energies, 2 runs (26 atoms, 280 k-points, bands at 173 k-points, spin-polarised): 7.1 to 8.2 min each on 16 vCPUs (Intel Xeon).", "Together these used 34 vCPU-hours."]}}